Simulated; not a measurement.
{"formula": "Bi2Si2O7", "space_group": "C2/m", "property": "point defect", "of": {"defect": "As on Si's site"}, "method": {"name": "HSE06 supercell at one k-point, with the atoms held where r²SCAN left them after a search in PBEsol, and corrected for its size", "program": "VASP 6.6.1, with our DFT code for the band gap and the permittivities, and pydefect 0.10.1 for the correction"}, "notes": ["Charges from +1 to −1 were calculated, in a supercell of 88 atoms whose images lie 10.8 Å apart. There, at one mean-value k-point, away from Γ, VASP relaxed twelve defect structures with PBEsol, and then, with r²SCAN, the best at each charge that the defect held. A relaxation stops, often at its first step in the second functional, once it is predicted to gain under 4 meV more in the first or 8 meV in the second, and that gain is counted. One that runs out of steps may have up to 50 meV left. The size correction (after Kumagai and Oba) uses a static permittivity of 11 to 26 by axis.", "Only the nearest neighbours are listed, so longer bonds may be left out.", "In such a compound of Bi, HSE06's gap may be too wide as well as too narrow, and the levels' depths err with it.", "The remaining notes are on the crystal's structure and ground state.", "With spin–orbit coupling a gap in r²SCAN is usually too narrow, so it needn't be nearer the real one than the gap without."], "values": {"host_band_gap_eV": 3.48, "stable_charges": [1, -1], "transition_levels": [{"charges": "+1/-1", "above_valence_band_eV": 2.27, "below_conduction_band_eV": 1.21}]}, "structure": {"cell": {"a": 7.093, "b": 9.271, "c": 4.714, "beta": 99.98}, "sites": [["Bi", "4g", 0, 0.306, 0], ["Si", "4i", 0.2185, 0, 0.4285], ["O", "2c", 0, 0, 0.5], ["O", "4i", 0.3692, 0, 0.7355], ["O", "8j", 0.2503, 0.1455, 0.251]], "relaxed_in": "r²SCAN", "starting_structure": "a calculated one, made by putting other elements into a structure from the Materials Project or the Crystallography Open Database and relaxing it with the learned potential PET-OMat"}, "ground_state": {"method": "r²SCAN", "program": "our DFT code", "energy_above_hull_meV_per_atom": 53, "magnetic_order": "none"}, "notes_on_the_results": {"notes": ["VASP then ran HSE06 on four of the defect's structures and on the perfect cell, with the atoms held. Those are the states that were stable in r²SCAN or might become so, and the hybrid hasn't tested any other charge. The valence-band top is the perfect cell's highest level, moved by r²SCAN's step from its k-point to the true top, and the gap of 3.5 eV is HSE06's by our DFT code. These values leave out spin–orbit coupling, which narrows the ground state's gap by 0.46 eV.", "As the Fermi level rises through the gap, the defect's charge goes from +1 to −1. (+1/−1) lies 2.27 eV above the valence-band top and 1.21 eV below the conduction-band bottom. It takes more than one electron at once (negative U), and there the charge 0 lies 0.72 eV higher.", "Counting from the valence-band top, the study from r²SCAN's energies, in the same gap, has (+1/−1) at 2.15 eV.", "At a charge of +1, it has 4 O at 1.67 to 1.72 Å, where Si had 4 O at 1.63 Å. At a charge of −1, it has 3 O at 1.77 to 1.88 Å, where Si had 4 O at 1.63 Å (of which 1 O is now 2.26 Å away), and lies 0.4 Å off the site, and one O atom has moved 1.2 Å off its site.", "The remaining notes are on the crystal's structure and ground state.", "Without spin–orbit coupling, a wide gap in r²SCAN of an oxide of Bi is typically within about 10% of the measured edge of absorption."], "on_the_method": {"known_error": "Twenty donors' levels were 0.13 eV from measured ones on average, but the eight deeper than 0.1 eV were 0.3 off and the worst 1.2."}}, "run_times": {"this_property": ["Our DFT code, r²SCAN single point (11 atoms, 75 k-points): 6 s on 4 vCPUs (Intel Xeon 6975P-C).", "Our DFT code, HSE06 single point with band energies (11 atoms, 75 k-points, bands at 2 k-points): 27 s on 16 vCPUs (AMD EPYC).", "Our DFT code, r²SCAN single point with band energies (11 atoms, 128 k-points, bands at 4 k-points): 7 s on 4 vCPUs (Intel Xeon 6975P-C).", "Our DFT code, r²SCAN DFPT Γ-point phonons, permittivity and Born charges with their ground state (11 atoms, 96 k-points, further k-points of its own for the field's response): 25 s on 16 vCPUs (AMD EPYC).", "pydefect, finite-size charge corrections, 20 runs: 2 to 4 s each on 4 vCPUs, summing to 55 s.", "Its runs, timed or not, include those on the perfect crystal, and the semilocal search for the defect's structures."]}}